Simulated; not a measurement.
{"formula": "SrGeTe3", "space_group": "P2_1/c", "property": "orbital make-up of the electronic states", "method": {"name": "r²SCAN+rVV10, with Löwdin's projections of the states", "program": "our DFT code", "known_error": "In our tests on 61 crystals, our DFT code and VASP agreed within 0.05 eV on a centre and 1 point on a share nine times in ten, but another choice of orbitals often changes a share by 10 to 60% of itself, and typically moves a centre by 0.1 eV, or by 0.3 for an early metal's d and 0.7 for a metal's p."}, "notes": ["Our DFT code projects the states on free atoms' orbitals, made orthogonal by Löwdin's method, and our own script averages over energy, so counts and shares are approximate.", "A shell's centre is the mean energy of the middle 80% of its filled states, over all its element's atoms, and its marks are the means around their 10% and 90% points. Its count includes its share of the bonds, so a formally empty shell has one too.", "Energies are from the valence-band top, and states are counted down to −17 eV. A shell may have gaps between its marks, so its centre is a mean and needn't be a level. Weight in a distant band can pull a mark far out, and the centre too.", "The shares of the highest filled and the lowest empty state are means over any states that are degenerate with them. Those within 0.3 eV can differ, since a flatter band nearby can outweigh that state.", "The rest of the states lies in shells that aren't named, such as most elements' outer s, or in no orbital, as between the atoms. Most metals' empty p shells aren't projected on, so their neighbours' counts and shares take in part of that weight.", "The empty d shell of Sr is projected on for the shares, and not for the counts.", "The d shell of Sr is wide enough to take in part of the neighbours' states, so its weight in the filled states can be too high.", "These states are calculated without spin–orbit coupling, which would split Te 5p.", "The remaining notes are on the crystal's structure and ground state.", "Without spin–orbit coupling, a narrow gap in r²SCAN+rVV10 of a compound of Sb, Te, Hg or Tl can be too wide as well as too narrow."], "structure": {"cell": {"a": 8.554, "b": 11.504, "c": 8.002, "beta": 114.02}, "sites": [["Sr", "4e", 0.137, 0.0465, 0.3196], ["Ge", "4e", 0.2886, 0.6958, 0.1892], ["Te", "4e", -0.0009, 0.6973, 0.5707], ["Te", "4e", 0.2689, 0.0153, 0.7731], ["Te", "4e", 0.4594, 0.6717, 0.9785]], "relaxed_in": "r²SCAN+rVV10", "starting_structure": "a calculated one from the Open Quantum Materials Database"}, "values": {"filled_shells": {"Ge 4s": {"electrons_per_atom": 1.4, "centre_eV": -9.31, "lower_mark_eV": -12.6, "upper_mark_eV": -6.0}, "Ge 4p": {"electrons_per_atom": 2.5, "centre_eV": null, "lower_mark_eV": null, "upper_mark_eV": -2.1}, "Te 5s": {"electrons_per_atom": 1.8, "centre_eV": -10.58, "lower_mark_eV": -12.3, "upper_mark_eV": -6.4}, "Te 5p": {"electrons_per_atom": 4.6, "centre_eV": -2.0, "lower_mark_eV": -4.5, "upper_mark_eV": -0.6}}, "shares_within_0.3_eV_of_the_valence_band_top_percent": {"Te 5p": 88, "Sr 4d": 6, "Ge 4p": 2, "Ge 4s": 1, "Te 5s": 1, "the rest": 2}, "shares_within_0.3_eV_of_the_conduction_band_bottom_percent": {"Te 5p": 57, "Ge 4s": 24, "Sr 4d": 6, "Ge 4p": 5, "Te 5s": 3, "the rest": 4}, "shares_of_the_highest_filled_state_percent": {"Te 5p": 90, "Sr 4d": 4, "Ge 4s": 4, "the rest": 2}, "shares_of_the_lowest_empty_state_percent": {"Te 5p": 53, "Ge 4s": 23, "Te 5s": 7, "Ge 4p": 6, "Sr 4d": 5, "the rest": 4}}, "ground_state": {"method": "r²SCAN+rVV10", "program": "our DFT code", "energy_above_hull_meV_per_atom": 88, "magnetic_order": "none"}, "notes_on_the_results": {"notes": ["Part of Ge 4p lies far down, among the s bands, which pull its lower mark down to −10.9 eV, and can pull its centre too, which comes out at −4.66 eV, so neither is given as a value."]}, "run_times": {"this_property": ["Our DFT code, r²SCAN+rVV10 single point with density of states, 2 runs (20 atoms, 48 k-points, 280-point k-mesh for the density of states): 2.0 to 2.1 min each on 16 vCPUs (Intel Xeon).", "Of these, the runs added for the analysis of the shells (methods run: r²SCAN+rVV10) used 31 vCPU-minutes.", "Of these, the runs added for the analysis of the band edges (methods run: r²SCAN+rVV10) used 34 vCPU-minutes.", "A calculation may also rest on runs that weren't added for it."]}}